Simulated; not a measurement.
{"formula": "Bi5Ru2O12", "space_group": "C2/m", "property": "electric field gradients and quadrupole couplings", "method": {"name": "r²SCAN", "program": "dft", "known_error": "In our tests on 74 crystals, none a known magnet or with a U, 83 quadrupole couplings lay typically 10% from the measured ones, but small ones can be far off, and in four salts with nearly degenerate d orbitals Fe's Mössbauer splittings were mostly 1.6 to 3 times too large."}, "notes": ["The gradients are for atoms at rest. Vzz is the tensor's principal value of largest size. A coupling is the size of eQVzz/h, for the isotope's tabulated quadrupole moment Q (Stone, IAEA, INDC(NDS)-0833, 2021, and for Bi arXiv:2503.19488). A site's number counts its element's sites in the structure's order. The gradients are calculated with harder PAW data than usual, which can change the gradients at elements other than Bi by about a tenth.", "Spin–orbit coupling is left out, which can move the gradients at and beside Bi. In our tests it moved some heavy elements' by next to nothing, and Bi's in Bi₂Se₃ by over half.", "The remaining notes are on the crystal's structure and ground state.", "The ground state's band edges weren't searched for again with spin–orbit coupling, so its gap with that may be too wide. The ground state's two gaps alone don't show whether spin–orbit coupling has inverted the bands.", "The magnetic orders were compared without spin–orbit coupling, which is strong on Ru, and can change which is lowest.", "r²SCAN can choose the wrong magnetic order, or give one to a crystal that really has none."], "caution": "Some of these results are doubtful; see the notes after them.", "structure": {"cell": {"a": 12.797, "b": 5.94, "c": 7.562, "beta": 107.76}, "sites": [["Bi", "2a", 0, 0, 0], ["Bi", "4i", 0.3051, 0, 0.1466], ["Bi", "4i", 0.3063, 0, 0.6701], ["Ru", "4h", 0, 0.2359, 0.5], ["O", "4i", -0.0025, 0, 0.6851], ["O", "4i", 0.4988, 0, 0.6689], ["O", "8j", 0.1542, 0.2509, 0.0813], ["O", "8j", 0.1596, 0.2522, 0.5887]], "relaxed_in": "r²SCAN", "starting_structure": "a calculated one from the Alexandria database"}, "values": {"sites": {"Bi1": {"Vzz_1e21_V_per_m2": -15.8, "asymmetry": 0.09, "Vzz_axis": "at 87° to its shortest bond (to O)", "isotope": "209Bi", "quadrupole_coupling_size_MHz": 161, "highest_NQR_line_MHz": 26.8}, "Bi2": {"Vzz_1e21_V_per_m2": 3.21, "asymmetry": 0.36, "Vzz_axis": "at 89° to its shortest bond (to O)", "isotope": "209Bi", "quadrupole_coupling_size_MHz": 32.8, "highest_NQR_line_MHz": 5.41}, "Bi3": {"Vzz_1e21_V_per_m2": -4.75, "asymmetry": 0.14, "Vzz_axis": "at 31° to its shortest bond (to O)", "isotope": "209Bi", "quadrupole_coupling_size_MHz": 48.5, "highest_NQR_line_MHz": 8.06}, "Ru": {"Vzz_1e21_V_per_m2": -1.76, "asymmetry": 0.41, "isotope": "101Ru", "quadrupole_coupling_size_MHz": 19.5, "highest_NQR_line_MHz": 5.68}, "O1": {"Vzz_1e21_V_per_m2": -8.76, "asymmetry": 0.01, "isotope": "17O", "quadrupole_coupling_size_MHz": 5.42, "highest_NQR_line_MHz": 1.63}, "O2": {"Vzz_1e21_V_per_m2": 3.05, "asymmetry": 0.12, "isotope": "17O", "quadrupole_coupling_size_MHz": 1.89, "highest_NQR_line_MHz": 0.564}, "O3": {"Vzz_1e21_V_per_m2": -2.05, "asymmetry": 0.83, "isotope": "17O", "quadrupole_coupling_size_MHz": 1.27, "highest_NQR_line_MHz": 0.344}, "O4": {"Vzz_1e21_V_per_m2": 4.25, "asymmetry": 0.45, "isotope": "17O", "quadrupole_coupling_size_MHz": 2.63, "highest_NQR_line_MHz": 0.762}}}, "ground_state": {"method": "r²SCAN", "program": "dft", "energy_above_hull_meV_per_atom": 22, "magnetic_order": "antiferromagnetic"}, "notes_on_the_results": {"notes": ["By Löwdin's projections, Bi1's p orbital along the axis of Vzz holds 0.55 electrons, and the two across it 0.50 each on average; Bi2's p orbital along the axis of Vzz holds 0.53 electrons, and the two across it 0.53 each on average; Bi3's p orbital along the axis of Vzz holds 0.53 electrons, and the two across it 0.52 each on average. These counts move charge from anions to cations, so they compare only between sites with like neighbours, and to about 0.03 electron. In our tests an imbalance of under 0.2 electron followed the gradient poorly.", "The gradients are those of the magnetic state, whose order, uneven filling of the orbitals or slight distortion can give a site a gradient or an asymmetry that the structure's symmetry forbids. Where it makes a site's atoms differ, the largest is given. Vzz runs from −2.05 to −1.88 at O3. An NQR line leaves out the hyperfine field of that order, which would split it.", "Where the asymmetry is near 1, Vzz's sign and axis say little.", "The remaining notes are on the crystal's structure and ground state.", "Without a U, the gap in r²SCAN of a compound with moments on an open d shell can be several times too narrow."]}, "run_times": {"this_property": ["r²SCAN single point with electric field gradients (38 atoms, 80 k-points, spin-polarised, 800 eV cutoff): 5.7 min on 16 vCPUs (AMD EPYC).", "r²SCAN single point (38 atoms, 80 k-points, spin-polarised): 2.3 min on 16 vCPUs (AMD EPYC).", "Together these used 2.1 vCPU-hours."]}}